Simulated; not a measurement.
{"formula": "Ca2CoO4", "space_group": "Immm", "property": "band gap", "method": {"name": "HSE06, without phonons or spin–orbit coupling", "program": "dft", "known_error": "In our tests on 44 magnetic insulators of 3d metals, HSE06 missed the measured gap, mostly an edge of absorption, by 0.7 eV on average, and was usually too wide."}, "notes": ["Whether the gap is direct is judged in the zone of the magnetic cell, which is twice as large as the crystal's primitive cell and folds its bands.", "HSE06 can hold up moments and open a false gap in a compound that is really a metal, as many with one d electron or a mixed valence are.", "The remaining notes are on the crystal's structure and ground state.", "r²SCAN+U can choose the wrong magnetic order, or give one to a crystal that really has none.", "With a U, an order of the d orbitals can distort a crystal far more than it really does."], "caution": "The crystal's structure or ground state is in some doubt; see the notes after the results.", "values": {"band_gap_eV": 0.73, "gap_type": "indirect", "least_direct_gap_eV": 0.96, "sizes_of_the_largest_moments_within_atomic_spheres_μB": {"Co": 0.95}}, "structure": {"cell": {"a": 3.671, "b": 3.715, "c": 11.67}, "sites": [["Ca", "4i", 0, 0, 0.3574], ["Co", "2a", 0, 0, 0], ["O", "2b", 0, 0.5, 0.5], ["O", "2d", 0.5, 0, 0.5], ["O", "4i", 0, 0, 0.1622]], "relaxed_in": "r²SCAN+U (U = 2.3 eV on Co)", "starting_structure": "a calculated one from the Alexandria database"}, "ground_state": {"method": "r²SCAN+U", "program": "dft", "energy_above_hull_meV_per_atom": 76, "band_gap_eV": 0.0, "magnetic_order": "antiferromagnetic", "kind_of_order_is_decided_in_this_method": false}, "notes_on_the_results": {"notes": ["The structure was relaxed as a metal's, since r²SCAN+U leaves it no gap.", "The remaining notes are on the crystal's structure and ground state.", "The crystal's structure is within 0.1 Å of space group I4/mmm.", "The crystal's relaxation began in space group I4/mmm with 7 atoms in the primitive cell, and didn't keep that symmetry.", "Another structure of this formula, one built by analogy with a form of Ca₂MnO₄, in space group I4_1/acd, lies 26 meV per atom below the crystal.", "The magnetic order is undecided, since the lowest states are too close to rank with confidence.", "The crystal comes out as a metal with its U, which suits insulators: a U favours moments, and an order of charges or orbitals that would open a gap can be missed."]}, "run_times": {"this_property": ["HSE06 single point with band energies, 3 runs (14 atoms, 112 k-points, bands at 7 k-points, spin-polarised): 82 s to 1.8 min each on 16 vCPUs (AMD EPYC), summing to 4.8 min.", "PBEsol+U single point, 2 runs (14 atoms, 16 k-points, spin-polarised): 7 to 13 s each on 4 vCPUs (AMD EPYC).", "PBEsol+U search for the lowest filling of the orbitals (14 atoms, 16 k-points, spin-polarised, light settings): 2.9 min on 4 vCPUs (AMD EPYC).", "Together these used 89 vCPU-minutes."]}}